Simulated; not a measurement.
{"step": "MoO2Cl2* → MoOCl2* + O*", "covered_by": "NH*, 8 in the cell, or 7.1 a nm²", "face": "Mo(110)", "about": "Part of a network of reactions for the thermal atomic layer deposition of Mo on itself. The slab was cut from the crystal at rev-vdW-DF2's lattice (a = 3.149 Å), and is 6.7 Å thick, with its lowest 50% of atoms held. In rev-vdW-DF2's tests of this slab with Cl, CO and an adatom, a finer k-mesh than the energies' moved an energy of adsorption by up to 0.03 eV (1.5%), a wider cell (where the site was the same) by 0.02 eV (0.8%), and more held layers by 0.02 eV (0.9%), where the percentages are of those energies' mean size. ", "method": "Plane-wave PAW DFT in our DFT code. rev-vdW-DF2 made the structures and vibrations, from starts that learned potentials proposed, and r²SCAN+rVV10, optB88-vdW and RPBE are single points on those structures. optB88-vdW is close kin to rev-vdW-DF2, so their agreement shows little. RPBE has no dispersion, so it binds large fragments too weakly, to the slab and to each other. A star marks what is adsorbed. Energies are electronic, with no zero-point energy unless they say so. PET-MAD ran with D3 dispersion. The slab is Mo64, with its lowest 32 atoms held, in a cell of 1.12 nm² by 22.5 Å, with a dipole correction. Its k-mesh is 2×2 shifted for structures and 3×3 for energies, which are extrapolated from a Gaussian smearing of 0.2 eV. Each energy had a search for lower electronic states. rev-vdW-DF2's also tested for a magnet, and the other methods have spin only where it found one. In a bond or a structure the slab's atoms are marked (s) and the layer's (l), and z is from the slab's highest atom under the layer alone. Atoms count as bonded within 1.22 times the sum of their covalent radii plus 0.1 Å, and hollows of different stacking aren't told apart. Wavenumbers are with the slab held still, so by the reduced mass the stretch of a bond to one of its atoms is too low, by up to about half where that atom is much the lighter. The layer is held still too, so the stretch of a heavy atom's bond to one of its light atoms can be several times too low. The layer's copies are spectators, and whatever the equation names is added to them. Every structure has that same count, which stay whole on the slab but are arranged anew, and its energy is taken against the layer alone, as its own search arranged it, which needn't be the lowest way. What is added can squeeze the spectators into the rest of a small cell, which can cost more than on a wide face at this coverage. Only a metal atom that is added, bare or in a complex, may bond to spectators, and not if one of its ligands is their like. Any other bond to one counts as another species, and so as another step. Whether such a layer would form, or last at a process's temperature, isn't tested here. Each reactant and product is at its lowest found, in a cell of its own with the whole layer. But MoO2Cl2* was sought by landing the free molecule, so a lower form may lie behind a barrier. A path may pass through such a form, and the values still count from the given one.", "the_layer_alone_in_rev-vdW-DF2": {"copies_by_their_bonds": {"N to 3 Mo": 6, "N to 4 Mo": 2}}, "search": "The learned potential PET-MAD began 18 scans and 40 guesses with the bonds half made, tried tops in 80 further arrangements of the spectators, and refined the lowest. DFT tried 3 of its lowest paths, and a lower one may exist. Moves between sites, of the spectators too, are taken to be faster than the step.", "known_errors": ["Against 15 barriers of small molecules on Ru, Rh, Ir and NiAl, derived from measurements (three are those of functionals that match molecular beams, one of them RPBE), the mean absolute error was 0.41 eV (46% of the mean size) in rev-vdW-DF2, 0.50 (55%) in r²SCAN+rVV10, 0.35 (39%) in optB88-vdW and 0.16 (18%) in RPBE. On average rev-vdW-DF2 put the 7 from the gas 0.56 eV (77%) too low, the 5 splittings on the surface 0.29 eV (31%) too low and the 3 recombinations 0.28 eV (22%) too high. In rev-vdW-DF2, 29 differences between them of over 0.2 eV (0.87 on average) were 58% off, and 86% had the right sign. So rev-vdW-DF2 missed our pass mark (0.2 eV and 25%, with differences under 50% off and 85% right in sign). RPBE met it. Trends between faces are barely tested. No measured case had a halogen, a precursor or a large ligand, or was on Mo or a silicide.", "In all 26 whole reactions that were checked against tabulated enthalpies (of metal halides, carbonyls and RuO₄), all four methods put the way from the gaseous precursor to the film too far uphill, by a mean 1.6 to 1.9 eV a molecule (47% to 57% of the mean size). Their spread doesn't show this error, and how it's shared among the steps is unknown.", "That check is of clean faces. Among spectators only two values were checked, water's binding among O on Ru and CO's barrier to burning among O on Rh (with 0.44 of a layer, against the measured 0.5), and the mean absolute error was 0.18 eV (20% of the mean size) in rev-vdW-DF2, 0.33 (37%) in r²SCAN+rVV10, 0.18 (21%) in optB88-vdW and 0.27 (30%) in RPBE. These are too few for a pass.", "A lower arrangement may exist. A fragment that is no step's reactant has seldom had such a start.", "Of 161 random states and tops on covered faces, a search twice as long from another seed found one lower by over 0.1 eV for 29 (18%), by 1.12 eV at most, and only a higher one for 25. It found one for 1 of the 2 that had none.", "In 14 random cases with no spin in the narrower cells, VASP's r²SCAN+rVV10 gave the saddles' heights over their two ends within 0.008 eV of this program's on average (1.0% of their mean size), and 0.04 eV at worst."], "outcome": "The top is a saddle that was converged on DFT's forces, with a negative curvature along its mode. DFT relaxations from its two sides gave the structures before and after it. Those could stop at 0.05 eV/Å, so either may be a shelf and no true minimum.", "top_above_the_reactants_eV": {"covered": {"rev-vdW-DF2": 0.48, "r²SCAN+rVV10": 0.44, "optB88-vdW": 0.42, "RPBE": 0.38, "range": "0.10 eV, 23% of their mean size (0.06 eV without RPBE)"}, "clean": {"rev-vdW-DF2": 0.29, "r²SCAN+rVV10": 0.36, "optB88-vdW": 0.23, "RPBE": 0.07}}, "top_above_the_free_molecule_eV": {"covered": {"rev-vdW-DF2": -3.96, "r²SCAN+rVV10": -4.41, "optB88-vdW": -3.91, "RPBE": -1.72, "range": "2.69 eV, 77% of their mean size (0.50 eV without RPBE)", "signs": "agree"}, "clean": {"rev-vdW-DF2": -4.7, "r²SCAN+rVV10": -5.21, "optB88-vdW": -4.72, "RPBE": -2.8}}, "rise_of_the_top_from_the_clean_face_eV": {"r²SCAN+rVV10": 0.81, "optB88-vdW": 0.8, "RPBE": 1.08, "signs": "agree"}, "entrance": "PET-MAD pressed the molecule through the layer onto the slab and lifted it off in several ways, and DFT relaxed only the highest point of the lowest one or two, with the height of its centre held and springs that keep its bonds from stretching far, which can raise it. A point whose layer then moved by over 0.8 Å is passed over, so the easiest way in may be lower. It lay 4.3 Å from the slab, and at -0.72 eV against the free molecule in rev-vdW-DF2. So no clear barrier over the gas was seen, but the potential may hide one further in.", "rates": {"about": "By transition-state theory, at kT/h over the highest in free energy of the top and the two sides, with no tunnelling, diffusion or count of equivalent paths. Where two fragments meet, a constant is per site, and is to be multiplied by both coverages. The adsorbate's atoms vibrate harmonically on a rigid slab, with imaginary modes and those under 50 cm⁻¹ raised to that, which understates the entropy of what is loosely bound. They leave out the layer's own vibrations and the entropy of its arrangements. The products apart have no energy here, so no rise to them is counted.", "°C": [200, 300, 400], "forward": {"rev-vdW-DF2_zero_point_change_to_the_top_eV": -0.01, "rev-vdW-DF2_prefactor_over_the_top_at_300_°C_per_s": "3.5e+12", "log10_rate_constant_per_s": {"rev-vdW-DF2": [7.6, 8.5, 9.1], "r²SCAN+rVV10": [7.9, 8.7, 9.3], "optB88-vdW": [8.2, 8.9, 9.5], "RPBE": [8.6, 9.3, 9.8], "range": [1.0, 0.8, 0.7], "range_without_RPBE": [0.6, 0.4, 0.4]}}, "from_the_gas": {"about": "Of an ideal gas that is trapped at every collision, and then either leaves or takes this step, on 15 sites a nm². It assumes a free way to where the path begins, which may be a ready hole in the layer, so the real chance may be orders of magnitude lower.", "collisions_per_site_and_s_at_10_Pa": [5700.0, 5200.0, 4800.0], "log10_chance_per_collision_if_the_way_in_is_free": {"rev-vdW-DF2": [0.0, 0.0, 0.0], "r²SCAN+rVV10": [0.0, 0.0, 0.0], "optB88-vdW": [0.0, 0.0, 0.0], "RPBE": [0.0, 0.0, 0.0], "range": [0.0, 0.0, 0.0], "range_without_RPBE": [0.0, 0.0, 0.0]}}}, "in_rev-vdW-DF2": {"apart": {"MoO2Cl2*": "Mo to 4 Mo; Cl to 2 Mo; O to 3 Mo (×2)"}, "along_the_path": {"before": {"eV_against_the_top_on_the_structures_mesh": -0.37, "parting_Mo1–O5_Å": 2.19, "bonded": "Mo to 4 Mo; Cl to 3 Mo; Cl to 1 Mo; O to 3 Mo (×2)"}, "top": {"eV_against_the_top_on_the_structures_mesh": 0.0, "parting_Mo1–O5_Å": 3.02, "bonded": "Mo to 4 Mo; Cl to 1 Mo (×2); O to 2 Mo; O to 3 Mo"}, "after": {"eV_against_the_top_on_the_structures_mesh": -0.02, "parting_Mo1–O5_Å": 3.33, "bonded": "Mo to 4 Mo; Cl to 1 Mo (×2); O to 2 Mo; O to 3 Mo"}}, "at_the_top": {"bonds_to_the_slab_Å": {"Mo1–Mo(s)": [2.35, 2.75, 2.92, 3.06], "Cl2–Mo(s)": [2.54], "Cl3–Mo(s)": [2.67], "O4–Mo(s)": [2.07, 2.14], "O5–Mo(s)": [2.03, 2.08, 2.08]}, "own_bonds_Å": {"Mo1–Cl2": 2.67, "Mo1–Cl3": 2.4, "Mo1–O4": 1.97}, "bader_charge_e": -2.47, "bader_charges_e": {"Mo1": 0.87, "Cl2": -0.64, "Cl3": -0.59, "O4": -1.06, "O5": -1.06}, "work_function_eV": {"the_layer_alone": 3.26, "with_it": 3.85}, "wavenumbers_cm-1": "36i 75 82 131 142 154 193 220 287 314 364 378 406 491 528", "to_the_nearest_spectators_Å": ["O5–N(l) 2.82", "O5–N(l) 2.84", "Cl3–N(l) 2.97"], "structure_Å": "Mo1 0.00 0.00 1.74; Cl2 2.31 1.23 2.28; Cl3 1.15 -1.92 2.60; O4 -1.91 -0.44 1.53; O5 -1.73 2.41 1.20; Mo(s) -1.21 -1.70 -0.06; Mo(s) -2.13 0.82 -0.09; Mo(s) 1.69 -1.86 -0.01; Mo(s) 0.72 0.79 -0.35; Mo(s) 3.27 0.99 -0.06; Mo(s) -3.06 3.43 -0.03; Mo(s) -0.35 3.14 -0.10; N(l) -4.54 2.60 1.21; N(l) -2.65 5.09 1.20; N(l) 3.39 -2.90 0.92"}}, "doubts": ["Some of these results are doubtful; see the notes after them."], "notes_on_the_results": {"doubts": ["In rev-vdW-DF2 1 of 6 starts of MoO2Cl2* didn't stay as they were. The lowest of those became MoO2Cl* + Cl*, 0.76 eV above the given state, which may be short-lived.", "On PET-MAD 7 of 56 starts of MoO2Cl2* broke up, so it may split where it reaches the slab, as most of those starts put it in a ready hole in the layer. Its state is only the lowest that stayed whole.", "On PET-MAD 51 of 64 starts of MoO2Cl2* on the clean face broke up, so it may split as it lands. Its state is only the lowest that stayed whole."]}, "run_times": ["a search for a fragment's layers with the learned potential PET-MAD (100 atoms): 1,037 s on 16 vCPUs (AMD EPYC).", "anneals by molecular dynamics, and relaxations with a learned potential, and not DFT (80 atoms): 88 s on one shared H100.", "relaxations with a learned potential, and not DFT (80 atoms): 1 s on one shared H100.", "rev-vdW-DF2 relaxation of a slab in our DFT code, 5 runs (80 atoms): 45 to 419 s each on 16 vCPUs (AMD EPYC, Intel Xeon).", "rev-vdW-DF2 single point on a slab in our DFT code, with a search for lower electronic states, 3 runs (80 to 85 atoms): 21 to 549 s each on 16 vCPUs (AMD EPYC).", "a search for a fragment's poses with the learned potential PET-MAD (69 atoms): 303 s on 16 vCPUs (AMD EPYC).", "a search for a step's saddles with the learned potential PET-MAD, 3 runs (69 to 85 atoms): 516 to 2,151 s each on 16 vCPUs (AMD EPYC).", "a search for a fragment's poses among spectators with the learned potential PET-MAD (85 atoms): 677 s on 16 vCPUs (AMD EPYC).", "rev-vdW-DF2 search for a saddle and its ends in our DFT code, with the learned potential PET-MAD choosing the steps (85 atoms): 3,127 s on 16 vCPUs (AMD EPYC).", "r²SCAN+rVV10 single point on a slab in our DFT code, with a search for lower electronic states, 2 runs (80 to 85 atoms): 154 to 238 s each on 16 vCPUs (AMD EPYC).", "optB88-vdW single point on a slab in our DFT code, with a search for lower electronic states, 2 runs (80 to 85 atoms): 39 to 66 s each on 16 vCPUs (AMD EPYC).", "RPBE single point on a slab in our DFT code, with a search for lower electronic states, 2 runs (80 to 85 atoms): 37 to 53 s each on 16 vCPUs (AMD EPYC).", "rev-vdW-DF2 force constants of an adsorbate by finite differences in our DFT code (85 atoms): 637 s on 16 vCPUs (AMD EPYC)."]}